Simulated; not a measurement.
{"formula": "Lu4Zr3O12", "space_group": "P-1", "property": "Raman spectrum", "method": {"name": "harmonic modes at Γ, from force constants, Born charges and Raman tensors by perturbation theory in r²SCAN, with Placzek's formula for a powder's areas at 532 nm and 300 K, off resonance", "program": "The DFT code, with our own scripts for the modes, their symmetries and their areas", "known_error": "In our tests on 40 insulators, half of 110 measured Raman lines were met within 1.4%, and nine in ten within 7%; the line of largest area was the one that is measured strongest in 8 of 10 crystals (whose spectra we took from memory), and no efficiency was set against a measured one."}, "notes": ["Strongest means of largest area. Widths aren't calculated, and a narrow line may stand taller.", "Only a few kinds of bond are examined in naming a mode's motion, so it may also stretch others.", "The remaining notes are on the crystal's structure and ground state.", "The gap in r²SCAN is typically 20 to 30% too narrow, by our tests."], "caution": "Some of these results are doubtful; see the notes after them.", "structure": {"cell": {"a": 6.267, "b": 6.287, "c": 6.432, "alpha": 99.78, "beta": 98.94, "gamma": 99.42}, "sites": [["Lu", "2i", 0.307, 0.1355, 0.6108], ["Lu", "2i", 0.3892, 0.6984, 0.865], ["Zr", "1a", 0, 0, 0], ["Zr", "2i", 0.1498, 0.6048, 0.3257], ["O", "2i", 0.0335, 0.6767, 0.8922], ["O", "2i", 0.0814, 0.9207, 0.3111], ["O", "2i", 0.1736, 0.4278, 0.5738], ["O", "2i", 0.3162, 0.0706, 0.9404], ["O", "2i", 0.4153, 0.5804, 0.1783], ["O", "2i", 0.416, 0.8132, 0.5683]], "relaxed_in": "r²SCAN", "starting_structure": "a calculated one from the Materials Project"}, "values": {"lines_allowed_by_symmetry": 27, "strongest_line_cm-1": 680, "strongest_line_percent_of_area": 13, "strongest_line_efficiency_1e-9_per_cm_per_sr": 55, "total_efficiency_1e-9_per_cm_per_sr": 430, "lines": [{"frequency_cm-1": 100, "symmetry": "Ag", "area_percent_of_strongest": 12, "kinetic_energy_and_motion": "Lu 90%"}, {"frequency_cm-1": 103, "symmetry": "Ag", "area_percent_of_strongest": 18, "kinetic_energy_and_motion": "Lu 71%, Zr 23%"}, {"frequency_cm-1": 117, "symmetry": "Ag", "area_percent_of_strongest": 4, "kinetic_energy_and_motion": "Lu 90%"}, {"frequency_cm-1": 122, "symmetry": "Ag", "area_percent_of_strongest": 5, "kinetic_energy_and_motion": "Lu 90%"}, {"frequency_cm-1": 151, "symmetry": "Ag", "area_percent_of_strongest": 23, "kinetic_energy_and_motion": "Lu 85%"}, {"frequency_cm-1": 161, "symmetry": "Ag", "area_percent_of_strongest": 31, "kinetic_energy_and_motion": "Lu 80%, Zr 15%"}, {"frequency_cm-1": 173, "symmetry": "Ag", "area_percent_of_strongest": 18, "kinetic_energy_and_motion": "Zr 39%, Lu 39%, O 21%"}, {"frequency_cm-1": 221, "symmetry": "Ag", "area_percent_of_strongest": 35, "kinetic_energy_and_motion": "Zr 55%, O 25%, Lu 20%"}, {"frequency_cm-1": 249, "symmetry": "Ag", "area_percent_of_strongest": 10, "kinetic_energy_and_motion": "Zr 63%, O 27%"}, {"frequency_cm-1": 286, "symmetry": "Ag", "area_percent_of_strongest": 17, "kinetic_energy_and_motion": "O 86%; stretches Lu–O"}, {"frequency_cm-1": 293, "symmetry": "Ag", "area_percent_of_strongest": 32, "kinetic_energy_and_motion": "O 88%; stretches Lu–O"}, {"frequency_cm-1": 320, "symmetry": "Ag", "area_percent_of_strongest": 8, "kinetic_energy_and_motion": "O 79%, Zr 17%"}, {"frequency_cm-1": 329, "symmetry": "Ag", "area_percent_of_strongest": 38, "kinetic_energy_and_motion": "O 91%; stretches Lu–O"}, {"frequency_cm-1": 346, "symmetry": "Ag", "area_percent_of_strongest": 21, "kinetic_energy_and_motion": "O 93%; stretches Lu–O"}, {"frequency_cm-1": 383, "symmetry": "Ag", "area_percent_of_strongest": 52, "kinetic_energy_and_motion": "O 94%; stretches Lu–O"}, {"frequency_cm-1": 395, "symmetry": "Ag", "area_percent_of_strongest": 37, "kinetic_energy_and_motion": "O 91%"}, {"frequency_cm-1": 412, "symmetry": "Ag", "area_percent_of_strongest": 39, "kinetic_energy_and_motion": "O 97%; stretches Lu–O"}, {"frequency_cm-1": 432, "symmetry": "Ag", "area_percent_of_strongest": 36, "kinetic_energy_and_motion": "O 98%; stretches Lu–O"}, {"frequency_cm-1": 451, "symmetry": "Ag", "area_percent_of_strongest": 72, "kinetic_energy_and_motion": "O 99%; stretches Lu–O"}, {"frequency_cm-1": 488, "symmetry": "Ag", "area_percent_of_strongest": 79, "kinetic_energy_and_motion": "O 94%; stretches Zr–O"}, {"frequency_cm-1": 495, "symmetry": "Ag", "area_percent_of_strongest": 19, "kinetic_energy_and_motion": "O 97%; stretches Lu–O and Zr–O"}, {"frequency_cm-1": 521, "symmetry": "Ag", "area_percent_of_strongest": 31, "kinetic_energy_and_motion": "O 100%; stretches Zr–O and Lu–O"}, {"frequency_cm-1": 540, "symmetry": "Ag", "area_percent_of_strongest": 6, "kinetic_energy_and_motion": "O 98%; stretches Lu–O and Zr–O"}, {"frequency_cm-1": 573, "symmetry": "Ag", "area_percent_of_strongest": 5, "kinetic_energy_and_motion": "O 100%; stretches Zr–O"}, {"frequency_cm-1": 633, "symmetry": "Ag", "area_percent_of_strongest": 21, "kinetic_energy_and_motion": "O 98%; stretches Lu–O"}, {"frequency_cm-1": 680, "symmetry": "Ag", "area_percent_of_strongest": 100, "kinetic_energy_and_motion": "O 98%; stretches Zr–O and Lu–O"}, {"frequency_cm-1": 724, "symmetry": "Ag", "area_percent_of_strongest": 10, "kinetic_energy_and_motion": "O 99%; stretches Zr–O"}], "optical_modes_by_where_symmetry_allows_them": {"Raman": "27Ag", "infrared": "27Au"}, "mean_electronic_permittivity": 4.3}, "ground_state": {"method": "r²SCAN", "program": "dft", "energy_above_hull_meV_per_atom": 0, "magnetic_order": "none"}, "notes_on_the_results": {"notes": ["The line at 488 cm⁻¹ is 79% as strong as the strongest, so the calculation's error could make them change places.", "In the vibration at 680 cm⁻¹, with the largest move of an atom taken as 0.1 Å, the first-order changes of length include −0.02 to +0.11 Å for Zr–O (2.05 to 2.21 Å long, and changing most at 2.05) and −0.08 to +0.01 Å for Lu–O (2.17 to 2.54 Å long, and changing most at 2.17).", "For the three strongest lines, the sites with at least 15% of the kinetic energy are: O5 (38%), O3 (26%) and O4 (21%) in the Ag line at 680 cm⁻¹; O2 (64%) in the Ag line at 488 cm⁻¹; O4 (40%) and O1 (39%) in the Ag line at 451 cm⁻¹. An element's sites are numbered in the structure's order.", "A separate calculation of its harmonic spectrum, by frozen waves, found no imaginary mode at its own wavevectors."]}, "run_times": {"this_property": ["r²SCAN DFPT Γ-point phonons, permittivity and Born charges with their ground state (19 atoms, 48 k-points, further k-points of its own for the field's response): 73 s on 16 vCPUs (AMD EPYC).", "r²SCAN DFPT Raman tensors and χ⁽²⁾ with their ground state (19 atoms, 3×3×3 k-mesh, further k-points of its own for the field's response): 2.8 min on 16 vCPUs (Intel Xeon).", "Together these used 65 vCPU-minutes."]}}